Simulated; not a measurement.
{"formula": "AlCrF5", "space_group": "Immm", "property": "band gap", "method": {"name": "HSE06, without phonons or spin–orbit coupling", "program": "dft", "known_error": "In our tests on 44 magnetic insulators of 3d metals, HSE06 missed the measured gap, mostly an edge of absorption, by 0.7 eV on average, and was usually too wide."}, "notes": ["The least direct gap is taken within one spin.", "Excitations within a partly filled d shell can absorb light far below this gap.", "Coordinates of k are in the reciprocal axes of the conventional cell.", "The remaining notes are on the crystal's structure and ground state.", "r²SCAN+U can choose the wrong magnetic order, or give one to a crystal that really has none."], "caution": "The crystal's structure or ground state is in some doubt; see the notes after the results.", "structure": {"cell": {"a": 3.611, "b": 6.213, "c": 7.468}, "sites": [["Al", "2a", 0, 0, 0], ["Cr", "2c", 0.5, 0.5, 0], ["F", "2b", 0, 0.5, 0.5], ["F", "4g", 0, 0.291, 0], ["F", "4i", 0, 0, 0.2393]], "relaxed_in": "r²SCAN+U (U = 1 eV on Cr)", "starting_structure": "a calculated one from the Materials Project"}, "values": {"band_gap_eV": 3.44, "gap_type": "indirect", "valence_top_at": "zone-boundary point k = (0, 0.5, 0.5)", "conduction_bottom_at": "zone-boundary point k = (0, 0, 1)", "least_direct_gap_eV": 3.48, "least_direct_gap_at": "zone-boundary point k = (0, 0, 1)", "sizes_of_the_largest_moments_within_atomic_spheres_μB": {"Cr": 3.13}}, "ground_state": {"method": "r²SCAN+U", "program": "dft", "energy_above_hull_meV_per_atom": 29, "band_gap_eV": 1.55, "magnetic_order": "ferromagnetic", "kind_of_order_is_decided_in_this_method": false}, "notes_on_the_results": {"notes": ["Both edges belong to the majority spin.", "The remaining notes are on the crystal's structure and ground state.", "The lowest calculated mixture of competing phases rests on the fitted energy of Cr, with which that metal's compounds are usually off by 0.1 eV for each of its atoms, and seldom by over 0.3. Alloys and other metal-rich compounds of Cr are left out in r²SCAN+U, and one of them might lower the mixture.", "The magnetic order is undecided, since the lowest states are too close to rank with confidence.", "The gap depends on the order: in r²SCAN+U and on the same k-points, another state, with opposed spins and no net moment, has a gap that is 0.17 eV wider."]}, "run_times": {"this_property": ["HSE06 single point with band energies (7 atoms, 108 k-points, bands at 1 k-point, spin-polarised): 20 s on 16 vCPUs (AMD EPYC)."]}}